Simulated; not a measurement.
{"formula": "Co3VSe4", "space_group": "R3m", "property": "band gap", "method": {"name": "HSE06, without phonons or spin–orbit coupling", "program": "dft", "known_error": "In our tests on 44 magnetic insulators of 3d metals, HSE06 missed the measured gap, mostly an edge of absorption, by 0.7 eV on average, and was usually too wide."}, "notes": ["Whether the gap is direct is judged in the zone of the magnetic cell, which is twice as large as the crystal's primitive cell and folds its bands.", "HSE06 can open a false gap in a magnetic chalcogenide, pnictide or intermetallic compound of V, Cr, Fe, Co or Ni that is really a metal, or make a real gap far too wide: in one of our tests three times the measured one.", "The remaining notes are on the crystal's structure and ground state.", "r²SCAN's large moments can open a gap in a chalcogenide or pnictide of Fe, Co or Ni that is really a metal, as FeSe is, though a real gap may also be over twice as wide.", "r²SCAN can choose the wrong magnetic order, or give one to a crystal that really has none.", "r²SCAN puts the magnetic metals Cr, Fe and Co too low in energy beside many of their compounds, so this crystal's energy above the hull may be too high."], "structure": {"cell": {"a": 7.935, "c": 9.18}, "sites": [["Co", "9b", 0.1634, 0.8366, 0], ["V", "3a", 0, 0, 0.1851], ["Se", "3a", 0, 0, 0.9227], ["Se", "9b", 0.1651, 0.8349, 0.2605]], "relaxed_in": "r²SCAN", "starting_structure": "a calculated one from the Alexandria database"}, "values": {"band_gap_eV": 1.73, "gap_type": "direct", "least_direct_gap_eV": 1.73}, "ground_state": {"method": "r²SCAN", "program": "dft", "energy_above_hull_meV_per_atom": 33, "band_gap_eV": 0.88, "magnetic_order": "antiferromagnetic"}, "notes_on_the_results": {"notes": ["The remaining notes are on the crystal's structure and ground state.", "The crystal's relaxation began in space group P-43m with 8 atoms in the primitive cell, and didn't keep that symmetry."]}, "run_times": {"this_property": ["HSE06 single point with band energies (16 atoms, 3×3×3 k-mesh, bands at 8 k-points, spin-polarised): 2.4 min on 16 vCPUs (AMD EPYC)."]}}